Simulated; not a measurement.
{"formula": "ScTi3N4", "space_group": "Cmmm", "property": "optical response and colour of a metal", "method": {"name": "r²SCAN", "program": "dft", "known_error": "In our tests on 21 metals, its reflectance near 633 nm missed the measured one by 4 percentage points in the median, but by 19 to 28 in copper, TiN and AuAl₂, and in an earlier test by 38 in VN."}, "notes": ["The spectrum is that of independent particles, without local fields or spin–orbit coupling. The free electrons' damping isn't calculated, but taken as 0.1 eV. The transitions between bands are smeared by 0.1 eV, and their lifetimes, which would smooth peaks and dips, are left out.", "A reflectance is a flat surface's at normal incidence, and the colour is that of its mirror reflection in daylight. They and ε are means over polarisations. The film is free-standing and has that mean ε, and the sunlight is AM1.5G. The sphere is far smaller than the wavelength, and a value for a range is a mean over photon energy. The dip is the lowest clear local minimum from 390 to 750 nm, and its place is only rough.", "The lowest plasmon is taken as the first energy at which ε₁ rises through zero with an ε₂ under 2, or under 5 if that zero is sharp. The strongest peak of energy loss can lie far higher. Over 8 eV ε₁ often grazes zero, so the plasmon can be many eV wide, and another zero could have counted. Its energy hasn't been tested against measurement."], "structure": {"cell": {"a": 6.077, "b": 8.579, "c": 3.031}, "sites": [["Sc", "2a", 0, 0, 0], ["Ti", "2b", 0.5, 0, 0], ["Ti", "4f", 0.25, 0.25, 0.5], ["N", "4h", 0.2587, 0, 0.5], ["N", "4i", 0, 0.2541, 0]], "relaxed_in": "r²SCAN", "starting_structure": "a calculated one from the Alexandria database"}, "values": {"unscreened_plasma_energy_of_free_electrons_eV": 6.09, "least_unscreened_plasma_energy_over_polarisations_eV": 6.02, "polarisation_of_plasmon_and_onset": "none, as they are those of the mean ε", "lowest_plasmon_eV": 12.67, "interband_onset_eV": null, "reflectance_percent": {"450 nm": 13, "550 nm": 42, "633 nm": 74, "650 nm": 78}, "permittivity_at_633_nm": {"ε1": -5.1, "ε2": 2.2}, "dip_in_reflectance": {"wavelength_nm": 460, "reflectance_percent": 13}, "interband_ε2": {"0.5 eV": 41, "0.75 eV": 14, "1 eV": 5.5, "1.25 eV": 3.2, "1.5 eV": 2.3, "2 eV": 1.7, "3 eV": 2.7, "5 eV": 8.3}, "plasmonic_quality_−ε1/ε2_at_633_nm": 2.3, "colour_CIELAB": {"L*": 72, "a*": 21, "b*": 48, "C*": 52}, "sunlight_absorbed_by_an_opaque_piece_percent": 32, "daylight_through_a_10_nm_film_percent": 77, "width_of_hyperbolic_range_eV": 0.0, "absorption_of_a_small_sphere_in_water_um2_per_um3": {"400 to 700 nm": 39, "700 to 1350 nm": 3.4}, "mean_interband_ε2_from_800_to_2500_nm": 9.8}, "measured": ["Measured on Ti0.75Sc0.25N (alloy, Fm-3m): plasma energy 6.7 eV (film, spectroscopic ellipsometry)."], "ground_state": {"method": "r²SCAN", "program": "dft", "energy_above_hull_meV_per_atom": 11, "magnetic_order": "none"}, "notes_on_the_results": {"notes": ["The free electrons' plasma energy is 6.09 eV (6.0 along a, 6.1 along b and 6.1 along c). The mean ε₁ first rises through zero at 2.41 eV, but with an ε₂ of 2.2 that is too damped to count as a plasmon. With such a loss a zero counts only if its width is under a fifth of its energy, and this one's width is 0.53 eV. The lowest zero that is sharp, or has little loss, is the plasmon at 12.67 eV. By axis, the lowest plasmons are: none under 8 eV (a zero at 2.38 eV is too damped) along a, 2.44 eV along b and none under 8 eV (a zero at 2.40 eV is too damped) along c.", "Up to 8 eV, the mean ε₂ of the transitions between bands has a local peak of 9.3 at 6.0 eV. It is already over 1 at 0.3 eV, the lowest energy that is looked at, so no onset is given. A clear window, in which it stays under 1 just above the plasmon, is looked for only where the plasmon lies under 5 eV.", "At 633 nm, depending on the polarisation, it reflects 69% along a, 78% along b and 76% along c, a contrast of 10 points by the unrounded values.", "Between 0.5 and 5 eV, a small sphere of it in water absorbs with its most prominent peak at 2.10 eV, where its cross-section for each volume is 101 μm² per μm³ and ε is −3.7 + 1.9i for the polarisation that absorbs most. The sphere's plasmon needs ε₁ near −3.5 and a small ε₂.", "From 7.10 eV to 8 eV, the highest that is looked at, ε₁ is negative for one polarisation and positive for another, and that is the widest of several such stretches. But to count as hyperbolic it has to be larger in size than ε₂ in both, and no such range is 0.05 eV wide. Within that stretch it comes nearest at 7.32 eV, where ε is −0.42 + 7.5i along a, 0.78 + 7.2i along b and 0.65 + 8.1i along c."]}, "run_times": {"this_property": ["r²SCAN single point with independent-particle optics (8 atoms, 686 k-points, 48 empty bands): 21 min on 4 vCPUs (AMD EPYC)."]}}